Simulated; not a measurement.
{"formula": "La2GaP", "space_group": "Cmcm", "property": "orbital make-up of the electronic states", "method": {"name": "r²SCAN+rVV10, with Löwdin's projections of the states", "program": "our DFT code", "known_error": "In our tests on 61 crystals, our DFT code and VASP agreed within 0.05 eV on a centre and 1 point on a share nine times in ten, but another choice of orbitals often changes a share by 10 to 60% of itself, and typically moves a centre by 0.1 eV, or by 0.3 for an early metal's d and 0.7 for a metal's p."}, "notes": ["Our DFT code projects the states on free atoms' orbitals, made orthogonal by Löwdin's method, and our own script averages over energy, so counts and shares are approximate.", "A shell's centre is the mean energy of the middle 80% of its filled states, over all its element's atoms, and its marks are the means around their 10% and 90% points. Its count includes its share of the bonds, so a formally empty shell has one too.", "Energies are from the Fermi level, and states are counted down to −12 eV, or −17 for La 5d, Ga 4s, Ga 4p and P 3p. A shell may have gaps between its marks, so its centre is a mean and needn't be a level. Weight in a distant band can pull a mark far out, and the centre too.", "Densities of states are of both spins, and are converged to about 5%, except beside narrow peaks and in dips. Those at the Fermi level are averaged over about 0.1 eV, so beside a steep edge they take in its tail.", "The rest of the states lies in shells that aren't named, such as most elements' outer s, or in no orbital, as between the atoms. Most metals' empty p shells aren't projected on, so their neighbours' counts and shares take in part of that weight.", "The d shell of La is wide enough to take in part of the neighbours' states, so its weight in the filled states and at the Fermi level can be too high.", "The f shell of La is empty in the free atom, so its count is mixed in from other states, and its weight in the filled states and at the Fermi level depends much on the projection."], "structure": {"cell": {"a": 4.361, "b": 24.527, "c": 4.233}, "sites": [["La", "4c", 0, 0.0689, 0.25], ["La", "4c", 0, 0.3095, 0.25], ["Ga", "4c", 0, 0.4687, 0.25], ["P", "4c", 0, 0.1891, 0.25]], "relaxed_in": "r²SCAN+rVV10", "starting_structure": "a calculated one from the Alexandria database"}, "values": {"filled_shells": {"La 5d": {"electrons_per_atom": 2.0, "centre_eV": null, "lower_mark_eV": null, "upper_mark_eV": -0.2}, "La 4f": {"electrons_per_atom": 0.1, "centre_eV": -1.62, "lower_mark_eV": -4.6, "upper_mark_eV": -0.2}, "Ga 4s": {"electrons_per_atom": 1.1, "centre_eV": -5.74, "lower_mark_eV": -7.4, "upper_mark_eV": -3.1}, "Ga 4p": {"electrons_per_atom": 2.3, "centre_eV": -1.4, "lower_mark_eV": null, "upper_mark_eV": -0.2}, "P 3p": {"electrons_per_atom": 3.8, "centre_eV": -2.34, "lower_mark_eV": -3.2, "upper_mark_eV": -1.6}}, "states_at_the_fermi_level_per_eV_per_atom": 0.57, "mean_states_per_eV_per_atom_in_ranges_from_the_fermi_level": {"−1.5 to 0 eV": 0.63, "−0.3 to 0 eV": 0.82, "0 to 0.3 eV": 0.62, "0 to 1.5 eV": 0.64}, "shares_at_the_fermi_level_percent": {"La 5d": 67, "Ga 4p": 20, "La 4f": 4, "P 3p": 4, "the rest": 5}, "states_at_the_fermi_level_per_eV_per_atom_of_its_element": {"La 5d": 0.77, "La 4f": 0.05, "Ga 4s": 0.008, "Ga 4p": 0.45, "P 3p": 0.081}}, "ground_state": {"method": "r²SCAN+rVV10", "program": "our DFT code", "energy_above_hull_meV_per_atom": 15, "magnetic_order": "none"}, "notes_on_the_results": {"notes": ["Part of La 5d lies far down, among the s bands, which pull its lower mark down to −6.9 eV, and can pull its centre too, which comes out at −2.05 eV, so neither is given as a value.", "Part of Ga 4p lies far down, among the s bands, which pull its lower mark down to −5.4 eV, so that isn't given as a value.", "Within 1.5 eV of the Fermi level the density of states, per eV and atom and averaged over about 0.1 eV, is highest (1.24) at +1.30 eV. Within 1.5 eV of the Fermi level it is lowest (0.35) at +0.85 eV."]}, "run_times": {"this_property": ["Our DFT code, r²SCAN+rVV10 single point with density of states (8 atoms, 576 k-points, 3,600-point k-mesh for the density of states): 46 s on 16 vCPUs (AMD EPYC)."]}}